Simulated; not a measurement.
{"property": "adsorption energy", "adsorbate": "OH", "adsorbate_name": "hydroxyl radical", "adsorbate_formula": "HO", "surface": "bare Ag(111)", "series": ["Adsorption of OHx on bare Ag(111), changing the number of H", "Adsorption of the radicals CH3, NH2, OH and F on bare Ag(111), changing the element", "Adsorption of OH on the close-packed faces of bare metals, changing the metal"], "definition": "The energy of the slab with one adsorbate, less those of the relaxed clean slab and the free adsorbate, so that a negative one means binding. It has no zero-point, thermal or spin–orbit term.", "method": "Plane-wave PAW DFT, with a dipole correction and Gaussian smearing of 0.2 eV, extrapolated to none. r²SCAN+rVV10 relaxed the slabs at a cutoff of 570 eV with a shifted 2×2 mesh, and their energies are single points with a shifted 4×4 mesh. rev-vdW-DF2, vdW-DF2 and RPBE each relaxed the lowest structure and its references again, with no search of its own (so a looser form may be lower in it) and with the slab scaled to its own lattice, at 510 eV (570 for vdW-DF2). The free adsorbate is in a box, at Γ with 0.01 eV of smearing. The DFT code's cutoffs are the middle of a smooth edge, and its single points have its search for lower electronic states. The slab's runs have no spin, and that with the adsorbate was tested for a magnetic state.", "slab": "The slab was cut from the bulk crystal, with 4 atomic layers. The lowest 2 are held at the bulk's places. Its cell has 64 Ag, and one adsorbate on one side, which is 0.87 per nm².", "search": "The learned potential PET-MAD with D3 and another learned potential proposed poses from 208 starts and 24 further moves. DFT took a few steps in 6 trials, and went on to relax 2. The search was for the whole molecule, and didn't look for its reactions, whose products may lie much lower. Starts were put in contact, so a barrier may lie between the gas and a structure here.", "known_errors": "Against 21 measured energies of atoms, CH₃, CO and NO on late transition metals, most at a higher coverage than ours, r²SCAN+rVV10 failed our check. It missed them by 0.55 eV on average (23% of their mean), always binding too strongly, and changes between like cases by 0.14 eV (38%). The other methods' errors in the energies were 20% in rev-vdW-DF2, 8% in vdW-DF2 and 8% in RPBE. For CO and NO alone r²SCAN+rVV10's error was 51%, and it put CO on another site on 4 of 5 metals where it is measured on top. Against the RPA on its own structures, on Cu, Ru, Mo and TiN, r²SCAN+rVV10 bound molecules more strongly by 0.42 eV on average (44%, in 38 cases), and atoms and radicals by 0.45 eV (12%, in 17). rev-vdW-DF2 did so by 21% and 13%. In 70 random cases, two searches that were at least as thorough as this one differed by over 0.05 eV in five (by up to 1.2 eV, or about 50%), and in a sixth only one of them found a minimum with the molecule whole. So a lower structure is missed in a few per cent or more. In 25 cases, 1.3 to 2 times the area moved the energy by 0.02 eV on average (1%), and 0.19 at most. On ten metallic faces two more held layers moved CO's and O's energies by 0.06 eV on average (2%), and by 0.13 at most.", "adsorption_energy_eV": {"r²SCAN+rVV10": -2.7, "rev-vdW-DF2": -2.68, "vdW-DF2": -2.56, "RPBE": -2.21}, "agreement": "The 4 functionals agree on the sign. They span 0.49 eV, or 18% of r²SCAN+rVV10's value.", "in_r²SCAN+rVV10": {"geometry": {"about": "A bond here is a distance within 0.4 Å of the sum of two covalent radii, or 0.3 Å with H.", "binding": "Its O is bonded to 3 Ag of the surface, in a hollow with no atom of the next layer beneath it.", "bonds_to_the_surface": {"adsorbate O to surface Ag": {"ang": [2.26, 2.26, 2.28], "bond_index_ICOBI": [0.16, 0.16, 0.16]}}, "height_of_its_lowest_O_over_the_outermost_Ag_ang": 1.42, "its_most_changed_bonds_free_and_adsorbed_ang": {"O–H": [[0.973, 0.962]]}, "largest_move_in_the_slab_but_for_H_ang": {"Ag": 0.12}, "shortest_distance_to_its_periodic_images_ang": 11.53}, "parts_of_the_energy_eV": {"straining_the_slab": 0.13, "straining_the_adsorbate": 0.01, "joining_the_two_in_those_shapes": -2.84}, "rVV10's_term_within_the_whole_eV": -0.13, "bader_charges_e": {"net_on_the_adsorbate's_atoms": -0.61, "at_its_closest_bonds_before_and_after": {"adsorbate O": [-0.56, -1.18], "surface Ag": [-0.02, 0.16]}}, "dipole_of_the_free_adsorbate_debye": 1.64, "work_function_clean_and_covered_eV": [4.51, 4.32], "d_band_centre_of_the_clean_site_from_the_fermi_level_eV": {"Ag": -4.39}, "moments_muB": {"free_adsorbate": 1.0, "clean_slab": 0.0, "slab_with_the_adsorbate": 0.0, "of_which_on_the_adsorbate_by_hirshfeld": 0.0}, "vibrations": {"about": "Harmonic and unscaled. The slab is fixed. Modes against the surface are rough, and those under 100 cm⁻¹ aren't listed.", "free_per_cm": [3716], "adsorbed_per_cm": [3802, 451, 436, 321, 214, 203], "change_of_zero_point_energy_on_adsorption_eV": 0.11}, "other_relaxed_structures": [{"binding": "Its O is bonded to 3 Ag of the surface, in a hollow with an atom of the next layer beneath it.", "closest_bonds": ["adsorbate O to surface Ag, 2.27 Å", "adsorbate O to surface Ag, 2.27 Å"], "energy_from_the_same_zero_eV": -2.65}], "structure": {"about": "In Å, from the slab's nearest atom, with z along the outward normal.", "cell_ang": [[11.53, 0.0, 0.0], [-5.765, 9.985, 0.0], [0.0, 0.0, 24.0]], "adsorbate": ["O 0.02 1.78 1.40", "H 0.03 1.77 2.36"], "nearest_atoms_of_the_slab": ["Ag 0.00 0.00 0.00", "Ag 1.55 2.68 0.00", "Ag -1.54 2.68 0.00", "Ag 2.92 0.10 -0.05", "Ag 0.01 5.15 -0.05", "Ag -2.91 0.10 -0.05", "Ag 1.44 0.96 -2.34", "Ag -1.42 0.96 -2.34", "Ag 0.01 3.44 -2.34", "Ag 4.36 2.62 -0.03"]}}, "as_the_other_functionals_relaxed_it": {"rev-vdW-DF2": {"lattice_longer_by_percent": 0.8, "bond_from_its_O_to_Ag_ang": 2.27}, "vdW-DF2": {"lattice_longer_by_percent": 6.2, "bond_from_its_O_to_Ag_ang": 2.34}, "RPBE": {"lattice_longer_by_percent": 3.3, "bond_from_its_O_to_Ag_ang": 2.32}}, "orbital_levels_from_the_vacuum_eV": {"about": "An empty level within 1.2 eV of the vacuum is left out.", "r²SCAN+rVV10": {"free_adsorbate": {"highest_filled": -7.69, "lowest_empty": -5.34}}}, "runs_below": "They are those on the slab with its adsorbate, and any that ran out of memory. The references' had like inputs, and are left out with their warnings. The first steps were stopped after six on purpose, which the DFT code can call a failure.", "run_times": ["relaxations with a learned potential, and not DFT (66 atoms): 11 s on one shared H100.", "search for poses with the learned potential PET-MAD-S 1.6.0 and D3 (66 atoms): 262 s on 16 vCPUs (Intel Xeon).", "r²SCAN+rVV10 first steps from several poses in the DFT code, 2 runs (66 atoms): 609 to 610 s each on 8 vCPUs (AMD EPYC, Intel Xeon).", "r²SCAN+rVV10 forces at displaced structures, for vibrations, in the DFT code (66 atoms): 563 s on 8 vCPUs (AMD EPYC).", "r²SCAN+rVV10 single point (66 atoms): 463 s on 32 vCPUs (AMD EPYC).", "r²SCAN+rVV10 single point (66 atoms): 194 s on 16 vCPUs (AMD EPYC).", "rev-vdW-DF2 relaxation (66 atoms): 85 s on 8 vCPUs (AMD EPYC).", "rev-vdW-DF2 single point (66 atoms): 115 s on 16 vCPUs (Intel Xeon).", "vdW-DF2 relaxation (66 atoms): 128 s on 8 vCPUs (AMD EPYC).", "vdW-DF2 single point (66 atoms): 85 s on 16 vCPUs (Intel Xeon).", "RPBE relaxation (66 atoms): 84 s on 8 vCPUs (AMD EPYC).", "RPBE single point (66 atoms): 173 s on 16 vCPUs (Intel Xeon)."]}